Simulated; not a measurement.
{"formula": "Y3Co3Ru", "space_group": "Cmcm", "property": "electric field gradients and quadrupole couplings", "method": {"name": "r²SCAN", "program": "dft", "known_error": "In our tests on 74 crystals, none a known magnet or with a U, 83 quadrupole couplings lay typically 10% from the measured ones, but small ones can be far off, and in four salts with nearly degenerate d orbitals Fe's Mössbauer splittings were mostly 1.6 to 3 times too large."}, "notes": ["The gradients are for atoms at rest. Vzz is the tensor's principal value of largest size. A coupling is the size of eQVzz/h, for the isotope's tabulated quadrupole moment Q (Stone, IAEA, INDC(NDS)-0833, 2021). A site's number counts its element's sites in the structure's order.", "The gradients are those of the magnetic state, whose order, uneven filling of the orbitals or slight distortion can give a site a gradient or an asymmetry that the structure's symmetry forbids. Where it makes a site's atoms differ, the largest is given. An NQR line leaves out the hyperfine field of that order, which would split it.", "The remaining notes are on the crystal's structure and ground state.", "r²SCAN puts the magnetic metals Cr, Fe and Co too low in energy beside many of their compounds, so one that has been made can seem unstable, most of all where that element is among its competing phases.", "r²SCAN can give a metal moments that are too large, or that the real one lacks, and can choose the wrong order."], "caution": "Some of these results are doubtful; see the notes after them.", "values": {"sites": {"Y1": {"Vzz_1e21_V_per_m2": -2.16, "asymmetry": 0.81}, "Y2": {"Vzz_1e21_V_per_m2": -7.6, "asymmetry": 0.95}, "Co1": {"Vzz_1e21_V_per_m2": -1.87, "asymmetry": 0.65, "Vzz_axis": "along b", "isotope": "59Co", "quadrupole_coupling_size_MHz": 19.0, "highest_NQR_line_MHz": 3.89}, "Co2": {"Vzz_1e21_V_per_m2": 3.05, "asymmetry": 0.52, "Vzz_axis": "at 81° to its shortest bond (to Co)", "isotope": "59Co", "quadrupole_coupling_size_MHz": 31.0, "highest_NQR_line_MHz": 6.45}, "Ru": {"Vzz_1e21_V_per_m2": -7.12, "asymmetry": 0.29, "isotope": "101Ru", "quadrupole_coupling_size_MHz": 79.2, "highest_NQR_line_MHz": 23.4}}}, "structure": {"cell": {"a": 4.235, "b": 10.112, "c": 12.453}, "sites": [["Y", "4c", 0, 0.0227, 0.25], ["Y", "8f", 0, 0.2708, 0.6042], ["Co", "4c", 0, 0.3331, 0.25], ["Co", "8f", 0, 0.438, 0.0875], ["Ru", "4a", 0, 0, 0]], "relaxed_in": "r²SCAN", "starting_structure": "a calculated one from the Alexandria database"}, "ground_state": {"method": "r²SCAN", "program": "dft", "energy_above_hull_meV_per_atom": 63, "magnetic_order": "antiferromagnetic"}, "notes_on_the_results": {"notes": ["By Löwdin's projections, Co1's d orbitals hold 7.85 electrons, and dxy + dx²−y² − (dxz + dyz)/2 − dz² is −0.07, with z along the axis of Vzz; Co2's d orbitals hold 7.77 electrons, and dxy + dx²−y² − (dxz + dyz)/2 − dz² is −0.07, with z along the axis of Vzz. These counts move charge from anions to cations, so they compare only between sites with like neighbours, and to about 0.03 electron. A positive imbalance makes Vzz more positive, but uneven p orbitals, which aren't counted, often outweigh it.", "At Y1, Y2 and Ru, a coarser mesh of k-points may change the gradient by up to a quarter, or by 0.04 × 10²¹ V/m² where it is small.", "Where the asymmetry is near 1, Vzz's sign and axis say little.", "The remaining notes are on the crystal's structure and ground state.", "The ground state leaves out spin–orbit coupling, which is strong on Ru, and can change or remove the moments, and with them the order and any gap."]}, "run_times": {"this_property": ["r²SCAN single point with electric field gradients, 2 runs (28 atoms, spin-polarised): 2.2 min (108 k-points) and 3.9 min (192 k-points) on 16 vCPUs (AMD EPYC).", "r²SCAN single point (28 atoms, 162 k-points, spin-polarised): 3.6 min on 16 vCPUs (AMD EPYC).", "Together these used 2.6 vCPU-hours."]}}